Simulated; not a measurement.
{"formula": "SrAg2GeSe2S2", "space_group": "C2", "property": "large polarons", "method": {"name": "r²SCAN, by Fröhlich's model and Feynman's solution of it, from the band masses, the Born charges and the vibrations at Γ", "program": "dft", "known_error": "In our tests on six simple semiconductors and halides, the electrons' coupling lay within 20% of the value that follows from measurements in five (listed by Devreese, arXiv:cond-mat/0004497) and was half of it in CuCl (whose measured phonon we took from memory), and holes, edges of d or f bands and compounds of Pb, Bi or Po weren't tested."}, "notes": ["Spin–orbit coupling is left out. Where an edge is made of the levels of Se, other than s levels, it can change that carrier's mass severalfold, and the other values change with the mass.", "Masses are in electron masses, at the polar phonons' energy from each band edge, and α is the Fröhlich coupling. The model leaves out short-range forces, which can trap a carrier whatever its α.", "Here k is in the reciprocal vectors of the cell that is given.", "The remaining notes are on the crystal's structure and ground state.", "r²SCAN puts Cu's and Ag's filled d levels too high, so such a compound's gap is typically 0.6 to 1.1 eV too narrow, and can close."], "caution": "Some of these results are doubtful; see the notes after them.", "values": {"electron_frohlich_coupling": 1.11, "electron_polaron_binding_meV": 21, "electron_polaron_mass_m_e": 0.29, "hole_frohlich_coupling": 1.42, "hole_polaron_binding_meV": 27, "hole_polaron_mass_m_e": 0.52, "mean_longitudinal_polar_phonon_meV": 19}, "structure": {"cell": {"a": 10.447, "b": 7.096, "c": 6.952, "beta": 131.37}, "sites": [["Ag", "4c", 0.1927, 0, 0.207], ["Sr", "2a", 0, 0.4992, 0], ["Ge", "2b", 0, 0.0142, 0.5], ["Se", "4c", 0.1662, 0.8131, 0.8604], ["S", "4c", 0.1661, 0.1918, 0.4793]], "relaxed_in": "r²SCAN", "starting_structure": "a calculated one from the Open Quantum Materials Database"}, "ground_state": {"method": "r²SCAN", "program": "dft", "energy_above_hull_meV_per_atom": 8, "magnetic_order": "none"}, "notes_on_the_results": {"notes": ["ε∞ is 6.63 and ε₀ is 14.1, and 1/ε∞ − 1/ε₀, as a mean over directions, is 0.0793. The longitudinal polar modes that screen most lie between 10 and 47 meV. One mean stands for them only roughly.", "Electrons, at Γ: the conductivity mass is 0.24, and α uses ⟨√m⟩² = 0.25. Summed over the polar modes, α is 1.11, and with a mean phonon of 19 meV the length √(ħ/2mω) is 28.6 Å. The polaron is bound by 21.2 meV, and its mass is 0.29. Another valley at the zone-boundary point k = (1, 0, 0), 0.09 eV further from the gap, is left out.", "Holes, at the zone-boundary point k = (1, 0, 0): the conductivity mass is 0.39, and α uses ⟨√m⟩² = 0.41. Summed over the polar modes, α is 1.42, and with a mean phonon of 19 meV the length √(ħ/2mω) is 22.1 Å. The polaron is bound by 27.5 meV, and its mass is 0.52.", "With so narrow a calculated gap, ε∞ and a light band's mass can be far off, and the polarons' values with them."]}, "run_times": {"this_property": ["r²SCAN DFPT Γ-point phonons, permittivity and Born charges with their ground state (8 atoms, 192 k-points, 726-point k-mesh for the density and further k-points of its own for the field's response): 7.3 min on 16 vCPUs (Intel Xeon).", "r²SCAN single point with band energies, 4 runs (8 atoms, 5×5×5 k-mesh): from 18 s (bands at 5 k-points) to 44 s (bands at 105 k-points) on 4 vCPUs (Intel Xeon), summing to 2.1 min.", "Together these used 2.1 vCPU-hours."]}}